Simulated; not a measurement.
{"formula": "Be2SiO4", "space_group": "R-3", "property": "the elastic constants, and the bulk, shear and Young's moduli", "method": {"name": "small strains, starting from the crystal as relaxed in LDA", "program": "our DFT code", "run_in": "LDA", "as_run": ["Our DFT code strained the relaxed crystal, in LDA."], "in_general": "The cell is strained slightly along each independent direction, its atoms are relaxed, and the elastic constants are read from the stresses, in the ground state's own method and magnetic order. The moduli are Hill's means for a dense polycrystal at 0 K. They say how a perfect crystal gives at first, and nothing of when it yields or breaks. Our DFT code, VASP or ABINIT gives the forces and stresses, and our own scripts fit the constants to them. Outside our DFT code they also relax the atoms, and they correct VASP's stress for its cutoff."}, "notes": ["Our DFT code strained the relaxed crystal, in LDA."], "structure": {"cell": {"a": 12.367, "c": 8.168}, "sites": [["Be", "18f", 0.0161, 0.2101, 0.4156], ["Be", "18f", 0.0183, 0.2123, 0.0844], ["Si", "18f", 0.0167, 0.2122, 0.7499], ["O", "18f", 0.0007, 0.668, 0.5834], ["O", "18f", 0.0876, 0.2092, 0.5836], ["O", "18f", 0.0879, 0.2093, 0.2498], ["O", "18f", 0.0891, 0.2106, 0.9162]], "relaxed_in": "LDA", "starting_structure": "a measured one from the Crystallography Open Database"}, "values": {"bulk_modulus_in_GPa": 194, "shear_modulus_in_GPa": 99, "Young's_modulus_in_GPa": 254}, "notes_on_the_results": {"notes": ["Elastic constants in GPa (atoms relaxed under strains of about 1%, x along a and y in the plane of a and b): C₁₁ = 332, C₁₂ = 146, C₁₃ = 97.7, C₃₃ = 403, C₄₄ = 85.9, C₁₄ = 0.3, C₁₅ = 0.0.", "A polycrystal, by Hill's mean: bulk modulus 194 GPa, shear modulus 99.2 GPa, Young's modulus 254 GPa, Poisson's ratio 0.28."]}, "run_times": {"this_calculation": ["Our DFT code, LDA relaxation in a fixed cell for the elastic constants, 5 runs (42 atoms, 4×4×4 k-mesh): from 7 s (2 steps) to 31 s (4 steps) on 16 vCPUs (AMD EPYC), summing to 1.7 min."]}}